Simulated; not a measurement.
{"formula": "MgIrZn2", "space_group": "Fm-3m", "property": "Bader charges", "method": {"name": "r²SCAN, with Bader's analysis of the density", "program": "our DFT code", "known_error": "In our tests on over 100 crystals, our DFT code's and VASP's mean charges of an element differed by 0.01 e in the median, and by about 0.3 e at most, in perchlorates, where our DFT code's match a calculation with all the electrons."}, "notes": ["A Bader charge is not an oxidation state: in a salt it's usually smaller, and in an alloy it also counts how the atoms share the space.", "Our own script averages the atoms' charges, and gives any maximum of the density on a bond between two like atoms of a non-metal or metalloid to those atoms.", "Electrons between the atoms, as in an electride, count as an atom's unless the density has a maximum there.", "The values leave out spin–orbit coupling."], "caution": "The crystal's structure or ground state is in some doubt; see the notes after the results.", "values": {"mean_charges_e": {"Mg": 1.63, "Ir": -1.65, "Zn": 0.01}, "mean_basin_volumes_Å3": {"Mg": 5.2, "Ir": 24.4, "Zn": 14.0}}, "structure": {"cell": {"a": 6.132}, "sites": [["Mg", "4a", 0, 0, 0], ["Ir", "4b", 0.5, 0.5, 0.5], ["Zn", "8c", 0.25, 0.25, 0.25]], "relaxed_in": "r²SCAN", "starting_structure": "a calculated one from the Open Quantum Materials Database"}, "ground_state": {"method": "r²SCAN", "program": "our DFT code", "energy_above_hull_meV_per_atom": 60, "magnetic_order": "none"}, "notes_on_the_results": {"notes": ["The remaining notes are on the crystal's structure and ground state.", "Another structure of this formula, one from Alexandria in space group I4/mmm, lies 29 meV per atom below the crystal."]}, "run_times": {"this_property": ["Our DFT code, r²SCAN single point with Bader charges (4 atoms, 15×15×15 k-mesh): 15 s on 4 vCPUs (Intel Xeon)."]}}